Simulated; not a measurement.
{"series": "interstitial H in a stack of Al₀.₂₅Ga₀.₇₅As on GaAs(001), by its depth at interface 1, the (001) interface of GaAs under Al₀.₂₅Ga₀.₇₅As", "what_changes": "its depth, and with it the local bonds and strain, and the potential of any built-in field, which in a glass is an accident of this small cell", "about": "These values are gathered from the members' own records, and the series may have further members that aren't given here. A pair of members is compared in the methods that have both. The methods disagree on it if two put it in opposite orders, each by more than any stated margin, and it's otherwise too close to tell if one is within that margin. Signs are counted likewise. A percentage is null where the mean size is within the margin. Agreement between methods doesn't show that they're right.", "quantities": [{"quantity": "the formation energy of charge 0, in eV, with atoms exchanged with their elements", "methods_and_checks": ["Plane-wave PAW DFT, with waves that fade out about a cutoff of 510 eV and end at 561, the one k-point (¼, ¼, ¼) and 0.01 eV of Gaussian smearing. The meta-GGA r²SCAN and the screened hybrid HSE06 each relaxed all the atoms, at a fixed lattice. Each cell is a periodic stack of 200 to 350 atoms or so, and a charge's images are corrected for in a model of layered dielectrics. Each charge has the lowest form that a search found near that site with the charge kept at the defect. Where a level lies outside the stack's gap, one of its charges is only metastable, and may lie several eV over a form that gives its carrier to the bands. A layer's band edges are calculated apart, in the same functional on a k-mesh, and lined up by the potential at its inner atoms. They are the bulk material's, and lack a thin layer's confinement, though a monolayer's are those of the lone sheet. A crystal's have r²SCAN's shift from spin–orbit coupling, which nothing else has, and a glass's lie in the tails of its bands. Against 10 measured levels of dangling bonds at Si and SiC under SiO₂, HSE06 was 0.58 eV off on average (28% of the gap). That failed our check, as it did no better between like cases than predicting no change. On Si its +1/0 levels were on average 0.31 eV too low (28%), and its 0/−1 levels 0.13 eV too high (12%). On SiC those of a C adatom over a second-layer C, which may not be the measured centre, were 2.01 eV too high (62%). Against 46 measured levels of main-group defects in bulk crystals, placed in the middle of such stacks' channels, HSE06 gave a value for 43, and was 0.13 eV off on average (7% of the gap). That missed our marks, but beat predicting no change between like cases. Against 24 measured levels of transition metals placed likewise, HSE06 was 0.18 eV off on average (13% of the gap). That passed our check. Against 7 measured valence offsets of heterojunctions, HSE06 was 0.12 eV off on average (23% of their size). That missed our marks, but beat predicting no change between like cases. HSE06's isotropic hyperfine couplings were a median of 22% from 9 measured ones. That missed our marks, but beat predicting no change between like cases."], "members": [{"member": "7.0 Å into the GaAs from interface 2, the (001) interface of Al₀.₂₅Ga₀.₇₅As under GaAs (started beside As49)", "HSE06": 2.05, "HISS": 2.08, "r²SCAN": 1.94}, {"member": "5.7 Å into the GaAs from interface 1, the (001) interface of GaAs under Al₀.₂₅Ga₀.₇₅As (started beside As82)", "HSE06": 2.05, "HISS": 2.08, "r²SCAN": 1.95}, {"member": "0.1 Å into the GaAs from interface 1, the (001) interface of GaAs under Al₀.₂₅Ga₀.₇₅As (started beside As97)", "HSE06": 2.04, "HISS": 2.06, "r²SCAN": 1.93}, {"member": "2.8 Å into the Al₀.₂₅Ga₀.₇₅As from interface 1, the (001) interface of GaAs under Al₀.₂₅Ga₀.₇₅As (started beside As114)", "HSE06": 2.03, "HISS": 2.06, "r²SCAN": 1.92}, {"member": "5.6 Å into the Al₀.₂₅Ga₀.₇₅As from interface 1, the (001) interface of GaAs under Al₀.₂₅Ga₀.₇₅As (started beside As129)", "HSE06": 2.02, "HISS": 2.04, "r²SCAN": 1.91}, {"member": "5.6 Å into the Al₀.₂₅Ga₀.₇₅As from interface 1, the (001) interface of GaAs under Al₀.₂₅Ga₀.₇₅As (started beside As146)", "HSE06": 2.02, "HISS": 2.04, "r²SCAN": 1.91}], "agreement": {"margin": 0.05, "all methods": {"on_each_member's_sign": {"agree": 6, "disagree": 0}, "on_each_pair's_order": {"agree": 0, "disagree": 0, "too_close_to_tell": 15}}, "HISS against HSE06": {"on_each_member's_sign": {"agree": 6, "disagree": 0}, "on_each_pair's_order": {"agree": 0, "disagree": 0, "too_close_to_tell": 15}, "mean_difference": 0.025, "mean_absolute_difference_as_percent_of_the_mean_size": 1.2, "mean_absolute_difference_in_changes_between_members_as_percent_of_their_mean_size": null}, "r²SCAN against HSE06": {"on_each_member's_sign": {"agree": 6, "disagree": 0}, "on_each_pair's_order": {"agree": 0, "disagree": 0, "too_close_to_tell": 15}, "mean_difference": -0.108, "mean_absolute_difference_as_percent_of_the_mean_size": 5.3, "mean_absolute_difference_in_changes_between_members_as_percent_of_their_mean_size": null}}}, {"quantity": "the level +1/0, in eV over the valence edge of GaAs", "methods_and_checks": ["Plane-wave PAW DFT, with waves that fade out about a cutoff of 510 eV and end at 561, the one k-point (¼, ¼, ¼) and 0.01 eV of Gaussian smearing. The meta-GGA r²SCAN and the screened hybrid HSE06 each relaxed all the atoms, at a fixed lattice. Each cell is a periodic stack of 200 to 350 atoms or so, and a charge's images are corrected for in a model of layered dielectrics. Each charge has the lowest form that a search found near that site with the charge kept at the defect. Where a level lies outside the stack's gap, one of its charges is only metastable, and may lie several eV over a form that gives its carrier to the bands. A layer's band edges are calculated apart, in the same functional on a k-mesh, and lined up by the potential at its inner atoms. They are the bulk material's, and lack a thin layer's confinement, though a monolayer's are those of the lone sheet. A crystal's have r²SCAN's shift from spin–orbit coupling, which nothing else has, and a glass's lie in the tails of its bands. Against 10 measured levels of dangling bonds at Si and SiC under SiO₂, HSE06 was 0.58 eV off on average (28% of the gap). That failed our check, as it did no better between like cases than predicting no change. On Si its +1/0 levels were on average 0.31 eV too low (28%), and its 0/−1 levels 0.13 eV too high (12%). On SiC those of a C adatom over a second-layer C, which may not be the measured centre, were 2.01 eV too high (62%). Against 46 measured levels of main-group defects in bulk crystals, placed in the middle of such stacks' channels, HSE06 gave a value for 43, and was 0.13 eV off on average (7% of the gap). That missed our marks, but beat predicting no change between like cases. Against 24 measured levels of transition metals placed likewise, HSE06 was 0.18 eV off on average (13% of the gap). That passed our check. Against 7 measured valence offsets of heterojunctions, HSE06 was 0.12 eV off on average (23% of their size). That missed our marks, but beat predicting no change between like cases. HSE06's isotropic hyperfine couplings were a median of 22% from 9 measured ones. That missed our marks, but beat predicting no change between like cases."], "members": [{"member": "in charge +1, 7.0 Å into the GaAs from interface 2, the (001) interface of Al₀.₂₅Ga₀.₇₅As under GaAs; in charge 0, 7.0 Å into the GaAs from interface 2, the (001) interface of Al₀.₂₅Ga₀.₇₅As under GaAs (started beside As49)", "note": "In HSE06 these two charges are never the lowest together.", "HSE06": 1.24, "HISS": 1.43, "TASK": 1.22, "r²SCAN": 0.96}, {"member": "in charge +1, 5.7 Å into the GaAs from interface 1, the (001) interface of GaAs under Al₀.₂₅Ga₀.₇₅As; in charge 0, 5.7 Å into the GaAs from interface 1, the (001) interface of GaAs under Al₀.₂₅Ga₀.₇₅As (started beside As82)", "note": "In HSE06 these two charges are never the lowest together.", "HSE06": 1.24, "HISS": 1.43, "TASK": 1.22, "r²SCAN": 0.96}, {"member": "in charge +1, 0.1 Å into the GaAs from interface 1, the (001) interface of GaAs under Al₀.₂₅Ga₀.₇₅As; in charge 0, 0.1 Å into the GaAs from interface 1, the (001) interface of GaAs under Al₀.₂₅Ga₀.₇₅As (started beside As97)", "note": "In HSE06 these two charges are never the lowest together.", "HSE06": 1.22, "HISS": 1.41, "TASK": 1.19, "r²SCAN": 0.93}, {"member": "in charge +1, 0.1 Å into the GaAs from interface 1, the (001) interface of GaAs under Al₀.₂₅Ga₀.₇₅As; in charge 0, 2.8 Å into the Al₀.₂₅Ga₀.₇₅As from interface 1, the (001) interface of GaAs under Al₀.₂₅Ga₀.₇₅As (started beside As114)", "note": "In HSE06 these two charges are never the lowest together.", "HSE06": 1.21, "HISS": 1.4, "TASK": 1.19, "r²SCAN": 0.93}, {"member": "in charge +1, 5.6 Å into the Al₀.₂₅Ga₀.₇₅As from interface 1, the (001) interface of GaAs under Al₀.₂₅Ga₀.₇₅As; in charge 0, 5.6 Å into the Al₀.₂₅Ga₀.₇₅As from interface 1, the (001) interface of GaAs under Al₀.₂₅Ga₀.₇₅As (started beside As129)", "note": "In HSE06 these two charges are never the lowest together.", "HSE06": 1.19, "HISS": 1.38, "TASK": 1.15, "r²SCAN": 0.9}, {"member": "in charge +1, 5.6 Å into the Al₀.₂₅Ga₀.₇₅As from interface 1, the (001) interface of GaAs under Al₀.₂₅Ga₀.₇₅As; in charge 0, 5.6 Å into the Al₀.₂₅Ga₀.₇₅As from interface 1, the (001) interface of GaAs under Al₀.₂₅Ga₀.₇₅As (started beside As146)", "note": "In HSE06 these two charges are never the lowest together.", "HSE06": 1.19, "HISS": 1.38, "TASK": 1.15, "r²SCAN": 0.9}], "agreement": {"margin": 0.05, "HISS against HSE06": {"on_each_member's_sign": {"agree": 6, "disagree": 0}, "on_each_pair's_order": {"agree": 0, "disagree": 0, "too_close_to_tell": 15}, "mean_difference": 0.19, "mean_absolute_difference_as_percent_of_the_mean_size": 15.6, "mean_absolute_difference_in_changes_between_members_as_percent_of_their_mean_size": null}, "TASK against HSE06": {"on_each_member's_sign": {"agree": 6, "disagree": 0}, "on_each_pair's_order": {"agree": 0, "disagree": 0, "too_close_to_tell": 15}, "mean_difference": -0.0283, "mean_absolute_difference_as_percent_of_the_mean_size": 2.3, "mean_absolute_difference_in_changes_between_members_as_percent_of_their_mean_size": null}, "r²SCAN against HSE06": {"on_each_member's_sign": {"agree": 6, "disagree": 0}, "on_each_pair's_order": {"agree": 0, "disagree": 0, "too_close_to_tell": 15}, "mean_difference": -0.285, "mean_absolute_difference_as_percent_of_the_mean_size": 23.5, "mean_absolute_difference_in_changes_between_members_as_percent_of_their_mean_size": null}}}, {"quantity": "the formation energy of charge +1, in eV, with atoms exchanged with their elements and the Fermi level at the valence edge of GaAs", "methods_and_checks": ["Plane-wave PAW DFT, with waves that fade out about a cutoff of 510 eV and end at 561, the one k-point (¼, ¼, ¼) and 0.01 eV of Gaussian smearing. The meta-GGA r²SCAN and the screened hybrid HSE06 each relaxed all the atoms, at a fixed lattice. Each cell is a periodic stack of 200 to 350 atoms or so, and a charge's images are corrected for in a model of layered dielectrics. Each charge has the lowest form that a search found near that site with the charge kept at the defect. Where a level lies outside the stack's gap, one of its charges is only metastable, and may lie several eV over a form that gives its carrier to the bands. A layer's band edges are calculated apart, in the same functional on a k-mesh, and lined up by the potential at its inner atoms. They are the bulk material's, and lack a thin layer's confinement, though a monolayer's are those of the lone sheet. A crystal's have r²SCAN's shift from spin–orbit coupling, which nothing else has, and a glass's lie in the tails of its bands. Against 10 measured levels of dangling bonds at Si and SiC under SiO₂, HSE06 was 0.58 eV off on average (28% of the gap). That failed our check, as it did no better between like cases than predicting no change. On Si its +1/0 levels were on average 0.31 eV too low (28%), and its 0/−1 levels 0.13 eV too high (12%). On SiC those of a C adatom over a second-layer C, which may not be the measured centre, were 2.01 eV too high (62%). Against 46 measured levels of main-group defects in bulk crystals, placed in the middle of such stacks' channels, HSE06 gave a value for 43, and was 0.13 eV off on average (7% of the gap). That missed our marks, but beat predicting no change between like cases. Against 24 measured levels of transition metals placed likewise, HSE06 was 0.18 eV off on average (13% of the gap). That passed our check. Against 7 measured valence offsets of heterojunctions, HSE06 was 0.12 eV off on average (23% of their size). That missed our marks, but beat predicting no change between like cases. HSE06's isotropic hyperfine couplings were a median of 22% from 9 measured ones. That missed our marks, but beat predicting no change between like cases."], "members": [{"member": "7.0 Å into the GaAs from interface 2, the (001) interface of Al₀.₂₅Ga₀.₇₅As under GaAs (started beside As49)", "HSE06": 0.82, "HISS": 0.65, "r²SCAN": 0.99}, {"member": "5.7 Å into the GaAs from interface 1, the (001) interface of GaAs under Al₀.₂₅Ga₀.₇₅As (started beside As82)", "HSE06": 0.82, "HISS": 0.65, "r²SCAN": 0.99}, {"member": "0.1 Å into the GaAs from interface 1, the (001) interface of GaAs under Al₀.₂₅Ga₀.₇₅As (started beside As97)", "HSE06": 0.82, "HISS": 0.65, "r²SCAN": 0.99}, {"member": "0.1 Å into the GaAs from interface 1, the (001) interface of GaAs under Al₀.₂₅Ga₀.₇₅As (started beside As114)", "HSE06": 0.82, "HISS": 0.65, "r²SCAN": 0.99}, {"member": "5.6 Å into the Al₀.₂₅Ga₀.₇₅As from interface 1, the (001) interface of GaAs under Al₀.₂₅Ga₀.₇₅As (started beside As146)", "HSE06": 0.83, "HISS": 0.67, "r²SCAN": 1.01}, {"member": "5.6 Å into the Al₀.₂₅Ga₀.₇₅As from interface 1, the (001) interface of GaAs under Al₀.₂₅Ga₀.₇₅As (started beside As129)", "HSE06": 0.83, "HISS": 0.67, "r²SCAN": 1.01}], "agreement": {"margin": 0.05, "all methods": {"on_each_member's_sign": {"agree": 6, "disagree": 0}, "on_each_pair's_order": {"agree": 0, "disagree": 0, "too_close_to_tell": 15}}, "HISS against HSE06": {"on_each_member's_sign": {"agree": 6, "disagree": 0}, "on_each_pair's_order": {"agree": 0, "disagree": 0, "too_close_to_tell": 15}, "mean_difference": -0.167, "mean_absolute_difference_as_percent_of_the_mean_size": 20.2, "mean_absolute_difference_in_changes_between_members_as_percent_of_their_mean_size": null}, "r²SCAN against HSE06": {"on_each_member's_sign": {"agree": 6, "disagree": 0}, "on_each_pair's_order": {"agree": 0, "disagree": 0, "too_close_to_tell": 15}, "mean_difference": 0.173, "mean_absolute_difference_as_percent_of_the_mean_size": 21.1, "mean_absolute_difference_in_changes_between_members_as_percent_of_their_mean_size": null}}}, {"quantity": "the level 0/−1, in eV over the valence edge of GaAs", "methods_and_checks": ["Plane-wave PAW DFT, with waves that fade out about a cutoff of 510 eV and end at 561, the one k-point (¼, ¼, ¼) and 0.01 eV of Gaussian smearing. The meta-GGA r²SCAN and the screened hybrid HSE06 each relaxed all the atoms, at a fixed lattice. Each cell is a periodic stack of 200 to 350 atoms or so, and a charge's images are corrected for in a model of layered dielectrics. Each charge has the lowest form that a search found near that site with the charge kept at the defect. Where a level lies outside the stack's gap, one of its charges is only metastable, and may lie several eV over a form that gives its carrier to the bands. A layer's band edges are calculated apart, in the same functional on a k-mesh, and lined up by the potential at its inner atoms. They are the bulk material's, and lack a thin layer's confinement, though a monolayer's are those of the lone sheet. A crystal's have r²SCAN's shift from spin–orbit coupling, which nothing else has, and a glass's lie in the tails of its bands. Against 10 measured levels of dangling bonds at Si and SiC under SiO₂, HSE06 was 0.58 eV off on average (28% of the gap). That failed our check, as it did no better between like cases than predicting no change. On Si its +1/0 levels were on average 0.31 eV too low (28%), and its 0/−1 levels 0.13 eV too high (12%). On SiC those of a C adatom over a second-layer C, which may not be the measured centre, were 2.01 eV too high (62%). Against 46 measured levels of main-group defects in bulk crystals, placed in the middle of such stacks' channels, HSE06 gave a value for 43, and was 0.13 eV off on average (7% of the gap). That missed our marks, but beat predicting no change between like cases. Against 24 measured levels of transition metals placed likewise, HSE06 was 0.18 eV off on average (13% of the gap). That passed our check. Against 7 measured valence offsets of heterojunctions, HSE06 was 0.12 eV off on average (23% of their size). That missed our marks, but beat predicting no change between like cases. HSE06's isotropic hyperfine couplings were a median of 22% from 9 measured ones. That missed our marks, but beat predicting no change between like cases."], "members": [{"member": "in charge 0, 7.0 Å into the GaAs from interface 2, the (001) interface of Al₀.₂₅Ga₀.₇₅As under GaAs; in charge −1, 9.2 Å into the GaAs from interface 1, the (001) interface of GaAs under Al₀.₂₅Ga₀.₇₅As (started beside As49)", "note": "In HSE06 these two charges are never the lowest together.", "HSE06": 0.37, "HISS": 0.62, "TASK": 0.34, "r²SCAN": 0.23}, {"member": "in charge 0, 5.7 Å into the GaAs from interface 1, the (001) interface of GaAs under Al₀.₂₅Ga₀.₇₅As; in charge −1, 3.5 Å into the GaAs from interface 1, the (001) interface of GaAs under Al₀.₂₅Ga₀.₇₅As (started beside As82)", "note": "In HSE06 these two charges are never the lowest together.", "HSE06": 0.36, "HISS": 0.62, "TASK": 0.34, "r²SCAN": 0.22}, {"member": "in charge 0, 0.1 Å into the GaAs from interface 1, the (001) interface of GaAs under Al₀.₂₅Ga₀.₇₅As; in charge −1, 0.7 Å into the GaAs from interface 1, the (001) interface of GaAs under Al₀.₂₅Ga₀.₇₅As (started beside As97)", "note": "In HSE06 these two charges are never the lowest together.", "HSE06": 0.38, "HISS": 0.63, "TASK": 0.36, "r²SCAN": 0.24}, {"member": "in charge 0, 2.8 Å into the Al₀.₂₅Ga₀.₇₅As from interface 1, the (001) interface of GaAs under Al₀.₂₅Ga₀.₇₅As; in charge −1, 2.2 Å into the Al₀.₂₅Ga₀.₇₅As from interface 1, the (001) interface of GaAs under Al₀.₂₅Ga₀.₇₅As (started beside As114)", "note": "In HSE06 these two charges are never the lowest together.", "HSE06": 0.11, "HISS": 0.36, "TASK": 0.05, "r²SCAN": -0.02}, {"member": "in charge 0, 5.6 Å into the Al₀.₂₅Ga₀.₇₅As from interface 1, the (001) interface of GaAs under Al₀.₂₅Ga₀.₇₅As; in charge −1, 4.8 Å into the Al₀.₂₅Ga₀.₇₅As from interface 1, the (001) interface of GaAs under Al₀.₂₅Ga₀.₇₅As (started beside As129)", "note": "In HSE06 these two charges are never the lowest together.", "HSE06": 0.17, "HISS": 0.41, "TASK": 0.11, "r²SCAN": 0.04}, {"member": "in charge 0, 5.6 Å into the Al₀.₂₅Ga₀.₇₅As from interface 1, the (001) interface of GaAs under Al₀.₂₅Ga₀.₇₅As; in charge −1, 7.7 Å into the Al₀.₂₅Ga₀.₇₅As from interface 2, the (001) interface of Al₀.₂₅Ga₀.₇₅As under GaAs (started beside As146)", "note": "In HSE06 these two charges are never the lowest together.", "HSE06": 0.12, "HISS": 0.37, "TASK": 0.08, "r²SCAN": 0.0}], "agreement": {"margin": 0.05, "HISS against HSE06": {"on_each_member's_sign": {"agree": 6, "disagree": 0}, "on_each_pair's_order": {"agree": 9, "disagree": 0, "too_close_to_tell": 6}, "mean_difference": 0.25, "mean_absolute_difference_as_percent_of_the_mean_size": 99.3, "mean_absolute_difference_in_changes_between_members_as_percent_of_their_mean_size": 4.4}, "TASK against HSE06": {"on_each_member's_sign": {"agree": 5, "disagree": 0, "too_close_to_tell": 1}, "on_each_pair's_order": {"agree": 10, "disagree": 0, "too_close_to_tell": 5}, "mean_difference": -0.0383, "mean_absolute_difference_as_percent_of_the_mean_size": 15.2, "mean_absolute_difference_in_changes_between_members_as_percent_of_their_mean_size": 14.4}, "r²SCAN against HSE06": {"on_each_member's_sign": {"agree": 3, "disagree": 0, "too_close_to_tell": 3}, "on_each_pair's_order": {"agree": 10, "disagree": 0, "too_close_to_tell": 5}, "mean_difference": -0.133, "mean_absolute_difference_as_percent_of_the_mean_size": 53.0, "mean_absolute_difference_in_changes_between_members_as_percent_of_their_mean_size": 6.1}}}, {"quantity": "the level +1/−1, in eV over the valence edge of GaAs", "methods_and_checks": ["Plane-wave PAW DFT, with waves that fade out about a cutoff of 510 eV and end at 561, the one k-point (¼, ¼, ¼) and 0.01 eV of Gaussian smearing. The meta-GGA r²SCAN and the screened hybrid HSE06 each relaxed all the atoms, at a fixed lattice. Each cell is a periodic stack of 200 to 350 atoms or so, and a charge's images are corrected for in a model of layered dielectrics. Each charge has the lowest form that a search found near that site with the charge kept at the defect. Where a level lies outside the stack's gap, one of its charges is only metastable, and may lie several eV over a form that gives its carrier to the bands. A layer's band edges are calculated apart, in the same functional on a k-mesh, and lined up by the potential at its inner atoms. They are the bulk material's, and lack a thin layer's confinement, though a monolayer's are those of the lone sheet. A crystal's have r²SCAN's shift from spin–orbit coupling, which nothing else has, and a glass's lie in the tails of its bands. Against 10 measured levels of dangling bonds at Si and SiC under SiO₂, HSE06 was 0.58 eV off on average (28% of the gap). That failed our check, as it did no better between like cases than predicting no change. On Si its +1/0 levels were on average 0.31 eV too low (28%), and its 0/−1 levels 0.13 eV too high (12%). On SiC those of a C adatom over a second-layer C, which may not be the measured centre, were 2.01 eV too high (62%). Against 46 measured levels of main-group defects in bulk crystals, placed in the middle of such stacks' channels, HSE06 gave a value for 43, and was 0.13 eV off on average (7% of the gap). That missed our marks, but beat predicting no change between like cases. Against 24 measured levels of transition metals placed likewise, HSE06 was 0.18 eV off on average (13% of the gap). That passed our check. Against 7 measured valence offsets of heterojunctions, HSE06 was 0.12 eV off on average (23% of their size). That missed our marks, but beat predicting no change between like cases. HSE06's isotropic hyperfine couplings were a median of 22% from 9 measured ones. That missed our marks, but beat predicting no change between like cases."], "members": [{"member": "in charge +1, 7.0 Å into the GaAs from interface 2, the (001) interface of Al₀.₂₅Ga₀.₇₅As under GaAs; in charge −1, 9.2 Å into the GaAs from interface 1, the (001) interface of GaAs under Al₀.₂₅Ga₀.₇₅As (started beside As49)", "HSE06": 0.8, "HISS": 1.03, "TASK": 0.78, "r²SCAN": 0.59}, {"member": "in charge +1, 5.7 Å into the GaAs from interface 1, the (001) interface of GaAs under Al₀.₂₅Ga₀.₇₅As; in charge −1, 3.5 Å into the GaAs from interface 1, the (001) interface of GaAs under Al₀.₂₅Ga₀.₇₅As (started beside As82)", "HSE06": 0.8, "HISS": 1.03, "TASK": 0.78, "r²SCAN": 0.59}, {"member": "in charge +1, 0.1 Å into the GaAs from interface 1, the (001) interface of GaAs under Al₀.₂₅Ga₀.₇₅As; in charge −1, 0.7 Å into the GaAs from interface 1, the (001) interface of GaAs under Al₀.₂₅Ga₀.₇₅As (started beside As97)", "HSE06": 0.8, "HISS": 1.02, "TASK": 0.77, "r²SCAN": 0.59}, {"member": "in charge +1, 0.1 Å into the GaAs from interface 1, the (001) interface of GaAs under Al₀.₂₅Ga₀.₇₅As; in charge −1, 2.2 Å into the Al₀.₂₅Ga₀.₇₅As from interface 1, the (001) interface of GaAs under Al₀.₂₅Ga₀.₇₅As (started beside As114)", "HSE06": 0.66, "HISS": 0.88, "TASK": 0.62, "r²SCAN": 0.45}, {"member": "in charge +1, 5.6 Å into the Al₀.₂₅Ga₀.₇₅As from interface 1, the (001) interface of GaAs under Al₀.₂₅Ga₀.₇₅As; in charge −1, 4.8 Å into the Al₀.₂₅Ga₀.₇₅As from interface 1, the (001) interface of GaAs under Al₀.₂₅Ga₀.₇₅As (started beside As129)", "HSE06": 0.68, "HISS": 0.89, "TASK": 0.63, "r²SCAN": 0.47}, {"member": "in charge +1, 5.6 Å into the Al₀.₂₅Ga₀.₇₅As from interface 1, the (001) interface of GaAs under Al₀.₂₅Ga₀.₇₅As; in charge −1, 7.7 Å into the Al₀.₂₅Ga₀.₇₅As from interface 2, the (001) interface of Al₀.₂₅Ga₀.₇₅As under GaAs (started beside As146)", "HSE06": 0.65, "HISS": 0.88, "TASK": 0.61, "r²SCAN": 0.45}], "agreement": {"margin": 0.05, "HISS against HSE06": {"on_each_member's_sign": {"agree": 6, "disagree": 0}, "on_each_pair's_order": {"agree": 9, "disagree": 0, "too_close_to_tell": 6}, "mean_difference": 0.223, "mean_absolute_difference_as_percent_of_the_mean_size": 30.5, "mean_absolute_difference_in_changes_between_members_as_percent_of_their_mean_size": 10.9}, "TASK against HSE06": {"on_each_member's_sign": {"agree": 6, "disagree": 0}, "on_each_pair's_order": {"agree": 9, "disagree": 0, "too_close_to_tell": 6}, "mean_difference": -0.0333, "mean_absolute_difference_as_percent_of_the_mean_size": 4.6, "mean_absolute_difference_in_changes_between_members_as_percent_of_their_mean_size": 17.1}, "r²SCAN against HSE06": {"on_each_member's_sign": {"agree": 6, "disagree": 0}, "on_each_pair's_order": {"agree": 9, "disagree": 0, "too_close_to_tell": 6}, "mean_difference": -0.208, "mean_absolute_difference_as_percent_of_the_mean_size": 28.5, "mean_absolute_difference_in_changes_between_members_as_percent_of_their_mean_size": 3.9}}}, {"quantity": "the formation energy of charge −1, in eV, with atoms exchanged with their elements and the Fermi level at the valence edge of GaAs", "methods_and_checks": ["Plane-wave PAW DFT, with waves that fade out about a cutoff of 510 eV and end at 561, the one k-point (¼, ¼, ¼) and 0.01 eV of Gaussian smearing. The meta-GGA r²SCAN and the screened hybrid HSE06 each relaxed all the atoms, at a fixed lattice. Each cell is a periodic stack of 200 to 350 atoms or so, and a charge's images are corrected for in a model of layered dielectrics. Each charge has the lowest form that a search found near that site with the charge kept at the defect. Where a level lies outside the stack's gap, one of its charges is only metastable, and may lie several eV over a form that gives its carrier to the bands. A layer's band edges are calculated apart, in the same functional on a k-mesh, and lined up by the potential at its inner atoms. They are the bulk material's, and lack a thin layer's confinement, though a monolayer's are those of the lone sheet. A crystal's have r²SCAN's shift from spin–orbit coupling, which nothing else has, and a glass's lie in the tails of its bands. Against 10 measured levels of dangling bonds at Si and SiC under SiO₂, HSE06 was 0.58 eV off on average (28% of the gap). That failed our check, as it did no better between like cases than predicting no change. On Si its +1/0 levels were on average 0.31 eV too low (28%), and its 0/−1 levels 0.13 eV too high (12%). On SiC those of a C adatom over a second-layer C, which may not be the measured centre, were 2.01 eV too high (62%). Against 46 measured levels of main-group defects in bulk crystals, placed in the middle of such stacks' channels, HSE06 gave a value for 43, and was 0.13 eV off on average (7% of the gap). That missed our marks, but beat predicting no change between like cases. Against 24 measured levels of transition metals placed likewise, HSE06 was 0.18 eV off on average (13% of the gap). That passed our check. Against 7 measured valence offsets of heterojunctions, HSE06 was 0.12 eV off on average (23% of their size). That missed our marks, but beat predicting no change between like cases. HSE06's isotropic hyperfine couplings were a median of 22% from 9 measured ones. That missed our marks, but beat predicting no change between like cases."], "members": [{"member": "9.2 Å into the GaAs from interface 1, the (001) interface of GaAs under Al₀.₂₅Ga₀.₇₅As (started beside As49)", "HSE06": 2.42, "HISS": 2.7, "r²SCAN": 2.17}, {"member": "3.5 Å into the GaAs from interface 1, the (001) interface of GaAs under Al₀.₂₅Ga₀.₇₅As (started beside As82)", "HSE06": 2.42, "HISS": 2.7, "r²SCAN": 2.17}, {"member": "0.7 Å into the GaAs from interface 1, the (001) interface of GaAs under Al₀.₂₅Ga₀.₇₅As (started beside As97)", "HSE06": 2.41, "HISS": 2.7, "r²SCAN": 2.17}, {"member": "2.2 Å into the Al₀.₂₅Ga₀.₇₅As from interface 1, the (001) interface of GaAs under Al₀.₂₅Ga₀.₇₅As (started beside As114)", "HSE06": 2.14, "HISS": 2.41, "r²SCAN": 1.9}, {"member": "4.8 Å into the Al₀.₂₅Ga₀.₇₅As from interface 1, the (001) interface of GaAs under Al₀.₂₅Ga₀.₇₅As (started beside As129)", "HSE06": 2.19, "HISS": 2.46, "r²SCAN": 1.95}, {"member": "7.7 Å into the Al₀.₂₅Ga₀.₇₅As from interface 2, the (001) interface of Al₀.₂₅Ga₀.₇₅As under GaAs (started beside As146)", "HSE06": 2.14, "HISS": 2.42, "r²SCAN": 1.91}], "agreement": {"margin": 0.05, "all methods": {"on_each_member's_sign": {"agree": 6, "disagree": 0}, "on_each_pair's_order": {"agree": 9, "disagree": 0, "too_close_to_tell": 6}}, "HISS against HSE06": {"on_each_member's_sign": {"agree": 6, "disagree": 0}, "on_each_pair's_order": {"agree": 9, "disagree": 0, "too_close_to_tell": 6}, "mean_difference": 0.278, "mean_absolute_difference_as_percent_of_the_mean_size": 12.2, "mean_absolute_difference_in_changes_between_members_as_percent_of_their_mean_size": 5.3}, "r²SCAN against HSE06": {"on_each_member's_sign": {"agree": 6, "disagree": 0}, "on_each_pair's_order": {"agree": 9, "disagree": 0, "too_close_to_tell": 6}, "mean_difference": -0.242, "mean_absolute_difference_as_percent_of_the_mean_size": 10.6, "mean_absolute_difference_in_changes_between_members_as_percent_of_their_mean_size": 5.3}}}]}